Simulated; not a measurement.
{"material": "amorphous SiO₂/largely crystalline HfO₂ with an oxide layer of 75% Zr and 25% Dy", "family": "dipole layers between amorphous silica and largely crystalline hafnia", "design": {"dopant": "Dy", "codopant": "Zr", "share": 75}, "added_cations_1e14_per_cm2": {"Dy": 1.81, "Zr": 5.44}, "method": "Learned potentials made this structure. NEP89 quenched the two films, and PET-MAD relaxed them, and then, with every mass set to 25 u, melted the middle of the stack at 5000 K, held it at 3200 K for 4.5 ps, cooled it to 1400 K in 9 ps and then to 100 K, and relaxed it. r²SCAN in our DFT code at 500 eV (PAW, Γ point, dipole correction) then relaxed it for up to 12 steps, towards 0.12 eV/Å. Atoms tagged 0 stayed where the potentials put them, and those tagged 2 moved as one body. The undoped stacks' and crystalline oxides' values were calculated beforehand in our DFT code, with the same PAW files. A threshold shift is the vacuum step of a blank, which is the same stack with a layer of HfO₂, less this stack's. The learned potential is poor for open 4f shells, so it melted Y in place of Dy, and only the DFT relaxation tells the two apart. There Dy is trivalent, with its 4f electrons held in the core, so their levels are left out of the gap.", "check_against_measurements": "This method missed its check: for six elements, differences between mean shifts were 0.32 V off, where 0.25 was allowed and predicting no change gives 0.44. That supports a large change's direction, and not its size. The other quantities are unchecked. Measured with Dy alone, in other stacks: about −0.25 V from a 1 nm cap, of which an unknown share reached the interface (Van Elshocht et al., Journal of Vacuum Science and Technology B 27, 209, 2009). No measured shift was compared for Zr.", "limits": "There is no silicon channel, gate metal or fixed charge, and the layer was put at the interface by hand. The potentials have no explicit long-range electrostatics. PET-MAD's energies favour large dipoles more than r²SCAN's do, so it probably exaggerates differences between layers. The slab's free faces can set its gap. The melt's height is fixed by an assumed volume for each oxide, which the added thickness mostly repeats.", "note": "This is one small glass. Its step scatters from glass to glass by 0.6 to 1.2 V, depending on the layer, so only the mean of many is a prediction. A state's shares are as our DFT code divides it among the atoms, and another division would give other shares.", "caution": "Some of these results are doubtful; see the notes after them.", "zero_of_the_shifts": "The blank only adds HfO₂ to HfO₂, which should shift nothing, yet its vacuum step lies 0.26 ± 0.05 V from that of the stack with no layer, for an unknown cause. So the zero of these shifts is unsure by about that much, and those from the blank were mostly more negative than the measured ones. This layer's mean shift is negative from the blank and positive from the stack with no layer, so the calculation doesn't show which way it moves a threshold.", "threshold_shift_of_all_cells_V": {"mean": -0.199, "standard_error": 0.063, "cells": 128, "mean_from_the_stack_with_no_layer": 0.065}, "r2SCAN": {"vacuum_step_hafnia_less_silica_eV": -1.883, "slab_gap_eV": 3.794, "highest_filled_state_shares": {"Si": 0.04, "O": 0.95, "Hf": 0.0, "Zr": 0.01, "Dy": 0.01}, "lowest_empty_state_shares": {"Si": 0.0, "O": 0.35, "Hf": 0.08, "Zr": 0.56, "Dy": 0.0}, "threshold_shift_V": 0.922, "largest_force_left_eV_per_angstrom": 0.085, "dopants": {"Dy": {"effective_coordination_number": 4.9, "oxygen_bond_angstrom": 2.222, "share_of_its_oxygens_on_Si": 0.45, "share_of_its_oxygens_on_Hf": 0.45}, "Zr": {"effective_coordination_number": 4.81, "oxygen_bond_angstrom": 2.049, "share_of_its_oxygens_on_Si": 0.31, "share_of_its_oxygens_on_Hf": 0.54}}, "Si_O_Si_bridges": 42, "oxygens_on_one_Si": 12, "O_O_bonds": 0}, "structure_from_the_learned_potentials": {"cell_angstrom": [10.5, 10.5, 29.0], "elements": "Si O Si O O Si Si O Si O O O O Si O Si O O O O Si O Si O O Si Si Si O O O O Si O O Si O O O Si O O O Si O Si O O O O O O O Si Si O O O O O O O Si Si Si O Si O O Si O O Hf Hf Hf Hf Hf O O O Hf Hf O Hf Hf O O O O O O Hf O O O O O O Hf Hf O Hf O O O O O O Hf O O O Hf O Hf O Hf Hf O O O O O Hf O Hf O O O O O Hf Hf O Hf Hf O O O O O O O O Zr O Zr O O O O O Zr Zr O O O Zr Zr Dy Dy O O O O O O", "tags": "11110010100100000000010111100001010100101010001010110011000111111111001122212222211122112112121211111212111212122212112122121212122112212111212211111111111111111111111", "positions_angstrom": [[7.253, 4.8, 9.084], [2.724, 1.728, 12.061], [0.125, 7.772, 11.313], [9.288, 7.538, 12.232], [0.617, 8.298, 5.718], [5.634, 7.336, 8.399], [4.259, 10.118, 15.84], [6.863, 6.361, 8.849], [9.147, 6.389, 13.391], [8.092, 10.269, 7.795], [0.619, 5.64, 5.854], [5.044, 8.076, 9.685], [3.835, 1.949, 5.228], [0.667, 4.243, 6.684], [4.625, 6.351, 7.573], [8.202, 0.136, 6.2], [4.425, 3.103, 7.47], [7.179, 9.641, 5.388], [0.771, 4.534, 8.283], [8.822, 2.155, 8.429], [4.677, 1.736, 8.308], [6.07, 4.097, 9.938], [8.435, 2.931, 7.062], [2.456, 8.543, 9.551], [4.018, 4.21, 11.468], [3.168, 5.62, 11.354], [3.086, 0.816, 10.781], [1.352, 7.004, 6.314], [7.817, 1.752, 6.077], [5.42, 7.312, 5.227], [9.778, 3.491, 6.362], [0.245, 6.431, 10.316], [3.579, 0.453, 5.871], [5.898, 2.116, 11.686], [2.006, 3.444, 6.251], [3.732, 8.437, 10.541], [9.753, 10.49, 5.72], [1.272, 7.04, 7.948], [3.754, 7.139, 11.602], [5.799, 8.831, 5.793], [3.864, 9.918, 11.208], [2.869, 7.014, 5.766], [1.366, 8.055, 12.27], [7.788, 0.97, 8.843], [6.238, 1.427, 8.632], [0.658, 9.84, 6.216], [8.58, 4.617, 10.022], [2.009, 0.063, 5.661], [9.341, 4.952, 12.637], [0.725, 9.852, 7.825], [7.835, 0.611, 10.422], [7.455, 0.46, 13.088], [3.978, 0.544, 7.449], [3.627, 3.347, 6.074], [9.225, 3.954, 11.37], [10.432, 8.981, 10.214], [5.976, 8.555, 7.386], [4.214, 4.76, 5.475], [7.401, 4.099, 7.585], [0.255, 3.413, 11.172], [10.409, 6.531, 14.447], [3.935, 1.739, 9.744], [5.589, 3.704, 11.443], [1.181, 5.898, 9.113], [7.39, 1.403, 11.791], [1.701, 0.454, 10.012], [1.174, 9.57, 9.36], [8.41, 2.662, 11.895], [4.566, 9.791, 5.31], [4.319, 6.324, 5.97], [7.905, 1.436, 16.263], [2.604, 5.576, 9.838], [6.875, 4.507, 22.242], [9.462, 2.754, 23.34], [4.212, 9.756, 23.333], [2.728, 4.714, 18.54], [9.464, 9.753, 23.338], [8.315, 1.007, 23.766], [5.466, 6.254, 21.757], [2.744, 6.256, 21.953], [1.628, 4.507, 22.244], [5.447, 6.255, 19.588], [3.51, 9.365, 14.694], [10.392, 2.774, 19.7], [9.461, 6.252, 23.339], [5.506, 4.509, 23.716], [1.321, 8.038, 20.088], [9.34, 4.626, 19.514], [0.256, 8.009, 23.706], [6.58, 8.002, 20.1], [6.847, 4.327, 16.083], [1.628, 8.007, 22.236], [1.48, 9.717, 18.183], [8.314, 4.507, 23.768], [9.211, 10.009, 18.045], [0.255, 4.502, 23.714], [9.633, 4.294, 16.19], [1.373, 1.191, 19.887], [2.6, 7.945, 18.181], [2.643, 0.869, 18.163], [1.958, 4.664, 16.536], [6.877, 8.002, 22.238], [4.124, 4.544, 19.967], [2.741, 2.759, 21.956], [9.15, 2.634, 18.036], [3.58, 2.952, 17.942], [1.157, 2.001, 17.164], [0.217, 2.749, 21.758], [5.216, 2.829, 19.69], [7.996, 6.252, 21.946], [9.273, 8.074, 19.645], [5.462, 2.765, 21.757], [6.878, 1.006, 22.238], [2.741, 9.757, 21.945], [0.007, 9.798, 19.611], [5.504, 1.008, 23.705], [7.883, 1.012, 18.535], [5.299, 9.686, 19.663], [8.315, 7.999, 23.766], [9.802, 0.627, 14.877], [7.991, 2.758, 21.951], [3.065, 8.01, 23.763], [9.314, 1.051, 20.042], [4.212, 2.758, 23.343], [4.126, 0.92, 19.53], [1.626, 1.006, 22.239], [4.051, 8.141, 19.66], [3.065, 1.005, 23.764], [3.931, 6.256, 18.088], [0.214, 9.758, 21.752], [5.506, 8.007, 23.709], [0.421, 6.036, 16.293], [8.15, 4.665, 17.632], [3.064, 4.51, 23.773], [4.213, 6.257, 23.342], [10.323, 6.394, 19.706], [5.464, 9.752, 21.75], [6.877, 6.326, 18.093], [1.376, 4.273, 20.032], [6.577, 4.483, 20.076], [0.221, 6.252, 21.759], [1.282, 6.264, 18.348], [0.255, 1.002, 23.712], [7.988, 9.754, 21.956], [2.698, 3.009, 15.736], [1.876, 7.479, 16.224], [9.965, 2.206, 16.03], [6.442, 2.584, 18.135], [4.504, 6.501, 14.438], [6.646, 9.834, 18.181], [2.144, 5.3, 12.584], [5.791, 0.079, 15.53], [1.652, 3.311, 12.503], [7.944, 8.198, 17.927], [8.028, 8.636, 16.006], [7.722, 6.447, 14.132], [3.932, 9.552, 17.407], [6.02, 5.388, 14.424], [7.962, 10.329, 14.956], [2.614, 7.553, 14.022], [5.831, 2.323, 16.074], [3.582, 1.137, 16.181], [1.146, 2.89, 14.429], [4.391, 3.562, 14.933], [9.351, 6.464, 17.566], [6.264, 4.527, 12.641], [6.596, 1.035, 20.164]]}, "structure_after_r2SCAN": {"cell_angstrom": [10.5, 10.5, 29.0], "elements": "Si O Si O O Si Si O Si O O O O Si O Si O O O O Si O Si O O Si Si Si O O O O Si O O Si O O O Si O O O Si O Si O O O O O O O Si Si O O O O O O O Si Si Si O Si O O Si O O Hf Hf Hf Hf Hf O O O Hf Hf O Hf Hf O O O O O O Hf O O O O O O Hf Hf O Hf O O O O O O Hf O O O Hf O Hf O Hf Hf O O O O O Hf O Hf O O O O O Hf Hf O Hf Hf O O O O O O O O Zr O Zr O O O O O Zr Zr O O O Zr Zr Dy Dy O O O O O O", "tags": "11110010100100000000010111100001010100101010001010110011000111111111001122212222211122112112121211111212111212122212112122121212122112212111212211111111111111111111111", "positions_angstrom": [[7.192, 4.792, 9.061], [2.71, 1.744, 12.051], [0.039, 7.816, 11.19], [9.164, 7.615, 12.037], [0.617, 8.298, 5.718], [5.634, 7.336, 8.399], [4.178, 10.343, 15.63], [6.863, 6.361, 8.849], [9.027, 6.521, 13.229], [8.092, 10.269, 7.795], [0.619, 5.64, 5.854], [5.039, 8.073, 9.683], [3.835, 1.949, 5.228], [0.667, 4.243, 6.684], [4.625, 6.351, 7.573], [8.202, 0.136, 6.2], [4.425, 3.103, 7.47], [7.179, 9.641, 5.388], [0.771, 4.534, 8.283], [8.822, 2.155, 8.429], [4.677, 1.736, 8.308], [5.952, 4.111, 9.852], [8.435, 2.931, 7.062], [2.455, 8.584, 9.517], [3.929, 4.237, 11.466], [3.109, 5.679, 11.352], [3.074, 0.837, 10.771], [1.352, 7.004, 6.314], [7.817, 1.752, 6.077], [5.42, 7.312, 5.227], [9.778, 3.491, 6.362], [0.179, 6.438, 10.262], [3.579, 0.453, 5.871], [5.86, 2.176, 11.647], [2.006, 3.444, 6.251], [3.722, 8.474, 10.509], [9.753, 10.49, 5.72], [1.272, 7.04, 7.948], [3.699, 7.192, 11.583], [5.799, 8.831, 5.793], [3.859, 9.945, 11.189], [2.869, 7.014, 5.766], [1.272, 8.132, 12.141], [7.788, 0.97, 8.843], [6.238, 1.427, 8.632], [0.658, 9.84, 6.216], [8.488, 4.593, 10.02], [2.009, 0.063, 5.661], [9.246, 5.035, 12.59], [0.725, 9.852, 7.825], [7.838, 0.644, 10.42], [7.381, 0.468, 13.003], [3.978, 0.544, 7.449], [3.627, 3.347, 6.074], [9.158, 3.987, 11.367], [10.375, 9.021, 10.105], [5.976, 8.555, 7.386], [4.214, 4.76, 5.475], [7.401, 4.099, 7.585], [0.183, 3.454, 11.12], [10.28, 6.744, 14.266], [3.922, 1.759, 9.738], [5.512, 3.751, 11.373], [1.151, 5.903, 9.094], [7.346, 1.457, 11.747], [1.679, 0.48, 10.018], [1.17, 9.603, 9.344], [8.37, 2.699, 11.947], [4.566, 9.791, 5.31], [4.319, 6.324, 5.97], [7.835, 1.69, 15.992], [2.566, 5.606, 9.836], [6.786, 4.761, 21.926], [9.373, 3.008, 23.025], [4.123, 10.01, 23.018], [2.649, 4.967, 18.251], [9.375, 10.007, 23.022], [8.226, 1.261, 23.45], [5.377, 6.509, 21.442], [2.655, 6.51, 21.637], [1.539, 4.761, 21.929], [5.322, 6.516, 19.282], [3.452, 9.54, 14.506], [10.364, 2.992, 19.355], [9.372, 6.506, 23.024], [5.417, 4.763, 23.401], [1.231, 8.295, 19.773], [9.284, 4.835, 19.261], [0.166, 8.263, 23.391], [6.499, 8.256, 19.765], [6.756, 4.528, 15.85], [1.539, 8.261, 21.921], [1.383, 9.983, 17.883], [8.225, 4.761, 23.453], [9.114, 10.239, 17.753], [0.166, 4.756, 23.399], [9.536, 4.533, 15.989], [1.313, 1.384, 19.664], [2.484, 8.193, 17.923], [2.543, 1.116, 17.929], [1.879, 4.93, 16.254], [6.788, 8.256, 21.923], [4.048, 4.805, 19.673], [2.652, 3.013, 21.641], [9.024, 2.873, 17.78], [3.544, 3.214, 17.64], [1.033, 2.36, 17.117], [0.128, 3.003, 21.443], [5.128, 3.082, 19.382], [7.907, 6.507, 21.631], [9.181, 8.328, 19.415], [5.374, 3.019, 21.442], [6.79, 1.261, 21.923], [2.652, 10.011, 21.63], [-0.091, 10.041, 19.312], [5.415, 1.262, 23.39], [7.796, 1.248, 18.268], [5.181, 9.937, 19.344], [8.226, 8.253, 23.45], [9.794, 0.751, 14.793], [7.902, 3.012, 21.636], [2.976, 8.264, 23.448], [9.249, 1.295, 19.746], [4.123, 3.012, 23.027], [4.037, 1.189, 19.26], [1.537, 1.26, 21.923], [3.965, 8.362, 19.409], [2.976, 1.259, 23.449], [3.827, 6.517, 17.792], [0.125, 10.012, 21.437], [5.417, 8.261, 23.394], [0.288, 6.25, 16.086], [8.019, 4.876, 17.423], [2.975, 4.764, 23.458], [4.124, 6.511, 23.027], [10.213, 6.625, 19.418], [5.375, 10.006, 21.434], [6.742, 6.545, 17.803], [1.322, 4.496, 19.738], [6.513, 4.727, 19.74], [0.132, 6.506, 21.444], [1.197, 6.484, 18.103], [0.166, 1.256, 23.397], [7.899, 10.008, 21.641], [2.648, 3.258, 15.538], [1.728, 7.732, 16.016], [9.894, 2.422, 15.815], [6.368, 2.822, 17.849], [4.38, 6.663, 14.298], [6.554, 10.086, 17.902], [2.06, 5.363, 12.552], [5.706, 0.302, 15.357], [1.634, 3.356, 12.378], [7.818, 8.399, 17.748], [7.897, 8.751, 15.821], [7.598, 6.645, 13.941], [3.867, 9.798, 17.211], [5.921, 5.585, 14.238], [7.938, 10.47, 14.849], [2.521, 7.734, 13.891], [5.764, 2.525, 15.801], [3.434, 1.338, 15.93], [1.054, 3.008, 14.291], [4.304, 3.758, 14.672], [9.238, 6.69, 17.386], [6.219, 4.639, 12.498], [6.503, 1.289, 19.865]]}, "notes_on_the_results": {"known_limit": "Where our DFT code holds a lanthanide's 4f shell in the core, it uses pslibrary's PAW files with an added f projector. That projector was set by agreement with VASP, so a repeat in VASP isn't wholly independent. "}, "run_times": ["melt and quench of 2 cells with the learned potential PET-MAD, 64 runs (167 atoms): 2,020 to 5,222 s each on 4 vCPUs (AMD EPYC, Intel Xeon).", "r²SCAN relaxation in our DFT code, 128 runs (167 atoms): 122 to 805 s each on 16 vCPUs (AMD EPYC, Intel Xeon).", "HSE06 single point in our DFT code, 4 runs (167 atoms): 458 to 646 s each on 16 vCPUs (AMD EPYC)."]}